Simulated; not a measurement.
{"formula": "Ca6Pd5Sn", "space_group": "Immm", "property": "Mössbauer parameters", "of": {"nucleus": "119Sn"}, "method": {"name": "r²SCAN", "program": "dft", "known_error": "In our tests its isomer shifts missed 27 measured ones by 0.12 mm/s on average, and its splittings were typically a quarter off, and too large for tin(II)."}, "notes": ["The parameters are for atoms at rest. Velocities are for the γ ray of 23.87 keV.", "The isomer shift is against CaSnO₃ or SnO₂, from the density at the nucleus by a straight line that is fitted to the measured shifts of 27 sites. How well it ranks similar crystals hasn't been tested.", "Spin–orbit coupling is left out, which can move the gradients at and beside Sn. In our tests it moved some heavy elements' by next to nothing, and Bi's in Bi₂Se₃ by over half."], "caution": "Some of these results are doubtful; see the notes after them.", "values": {"sites": {"Sn": {"isomer_shift_mm_per_s": 2.14, "quadrupole_splitting_mm_per_s": null}}}, "structure": {"cell": {"a": 5.056, "b": 7.116, "c": 15.05}, "sites": [["Ca", "4g", 0, 0.2349, 0], ["Ca", "8l", 0, 0.2572, 0.3277], ["Pd", "2b", 0, 0.5, 0.5], ["Pd", "4i", 0, 0, 0.1679], ["Pd", "4j", 0.5, 0, 0.3419], ["Sn", "2c", 0.5, 0.5, 0]], "relaxed_in": "r²SCAN", "starting_structure": "a calculated one from the Alexandria database"}, "ground_state": {"method": "r²SCAN", "program": "dft", "energy_above_hull_meV_per_atom": 72, "magnetic_order": "none"}, "notes_on_the_results": {"notes": ["At Sn the quadrupole splitting comes out as 0.37 mm/s in size. That isn't given as a value, since a coarser mesh of k-points changes it by 0.10 mm/s."]}, "run_times": {"this_property": ["r²SCAN single point with electric field gradients (12 atoms, 648 k-points): 11 s on 16 vCPUs (AMD EPYC).", "r²SCAN single point with electric field gradients (12 atoms, 320 k-points): 27 s on 4 vCPUs (AMD EPYC).", "Together these used 4.7 vCPU-minutes."]}}